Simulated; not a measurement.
{"formula": "Y4Hf3O12", "space_group": "P-1", "property": "point defect", "of": {"defect": "N on O's site", "site": ["O", "2i", 0.476, 0.1161, 0.4106]}, "method": {"name": "HSE06 supercell at one k-point, with the atoms held where r²SCAN left them after a search in PBEsol, and corrected for its size", "program": "VASP 6.6.1, with our DFT code for the band gap and the permittivities, and pydefect 0.10.1 for the correction"}, "notes": ["Only the nearest neighbours are listed, so longer bonds may be left out.", "The remaining notes are on the crystal's structure and ground state.", "The gap in r²SCAN is typically 20 to 30% too narrow, by our tests."], "caution": "Some of these results are doubtful; see the notes after them.", "structure": {"cell": {"a": 6.336, "b": 6.432, "c": 12.714, "alpha": 99.26, "beta": 99.21, "gamma": 99.31}, "sites": [["Y", "2i", 0.1139, 0.1332, 0.4016], ["Y", "2i", 0.1909, 0.3888, 0.6822], ["Y", "2i", 0.2045, 0.3902, 0.1815], ["Y", "2i", 0.358, 0.6951, 0.9483], ["Hf", "2i", 0.1073, 0.1426, 0.9055], ["Hf", "2i", 0.3525, 0.6708, 0.4476], ["Hf", "2i", 0.4911, 0.9929, 0.7467], ["O", "2i", 0.0647, 0.8337, 0.9622], ["O", "2i", 0.0698, 0.4129, 0.8426], ["O", "2i", 0.0916, 0.8182, 0.4615], ["O", "2i", 0.0952, 0.4338, 0.343], ["O", "2i", 0.1796, 0.0545, 0.7165], ["O", "2i", 0.1851, 0.0328, 0.2039], ["O", "2i", 0.3132, 0.402, 0.028], ["O", "2i", 0.3287, 0.423, 0.534], ["O", "2i", 0.4223, 0.076, 0.9046], ["O", "2i", 0.4263, 0.7005, 0.2944], ["O", "2i", 0.4273, 0.6835, 0.7783], ["O", "2i", 0.476, 0.1161, 0.4106]], "relaxed_in": "r²SCAN", "starting_structure": "a guess, made by putting other elements into another crystal's structure, and relaxing or resizing it with learned potentials"}, "values": {"host_band_gap_eV": 6.12, "stable_charges": null, "transition_levels": [{"charges": "+3/+2", "above_valence_band_eV": 0.93, "below_conduction_band_eV": 5.18}, {"charges": "+2/0", "above_valence_band_eV": null, "below_conduction_band_eV": null}, {"charges": "0/-1", "above_valence_band_eV": 2.21, "below_conduction_band_eV": 3.91}]}, "ground_state": {"method": "r²SCAN", "program": "our DFT code", "energy_above_hull_meV_per_atom": 10, "magnetic_order": "none"}, "notes_on_the_results": {"notes": ["Charges from +3 to −1 were calculated, in a supercell of 114 atoms whose images lie 9.7 Å apart. There, at one mean-value k-point, away from Γ, VASP relaxed 18 defect structures with PBEsol, and then, with r²SCAN, the best at each charge that the defect held. A relaxation stops, often at its first step in the second functional, once it is predicted to gain under 4 meV more in the first or 8 meV in the second, and that gain is counted. One that runs out of steps may have up to 50 meV left. The size correction (after Kumagai and Oba) uses a static permittivity of 17 to 21 by axis. Of three sites it is on the one that is lowest at a charge of −1, by 0.06 and 0.18 eV in PBEsol. Its other charges were started only there, and on another site its levels may differ. Of the twelve sites that O has, only three were calculated.", "VASP then ran HSE06 on five of the defect's structures and on the perfect cell, with the atoms held. Those are the states that were stable in r²SCAN or might become so, and the hybrid hasn't tested any other charge. The valence-band top is the perfect cell's highest level, moved by r²SCAN's step from its k-point to the true top, and the gap of 6.1 eV is HSE06's by our DFT code. These values leave out spin–orbit coupling, which hardly changes the ground state's gap.", "The study in r²SCAN has these doubts. The closed shell at a charge of +1 came out unstable beside a stable open one, from whose structure it wasn't started. So a lower form or spin of it may have been missed, and its energy and levels aren't settled. The hybrid ran only on its structures, so a level beside a charge of +1 isn't settled here either.", "As the Fermi level rises through the gap, the defect's charge seems to go from +3 to +2, then 0, then −1. (+3/+2) lies 0.93 eV above the valence-band top and 5.18 eV below the conduction-band bottom. (+2/0) isn't settled, and came out 1.98 eV above the valence-band top and 4.14 eV below the conduction-band bottom. It takes more than one electron at once (negative U), and there the charge +1 lies 0.15 eV higher. (0/−1) lies 2.21 eV above the valence-band top and 3.91 eV below the conduction-band bottom.", "Counting from the valence-band top, the study from r²SCAN's energies, in the same gap, has (+3/+2) at 0.96 eV; (+2/0) at 1.85 eV; (0/−1) at 2.21 eV. Not all of that study's levels are settled.", "At a charge of −1, it has 3 Hf at 2.08 to 2.37 Å and 1 Y at 2.32 Å, where O had 2 Hf at 2.06 to 2.10 Å and 1 Y at 2.30 Å, and lies 0.4 Å off the site. At a charge of 0, with one unpaired electron and 72% of the atoms' spin on one N, it has 2 Hf at 2.12 Å and 1 Y at 2.38 Å, where O had 2 Hf at 2.06 to 2.10 Å and 1 Y at 2.30 Å. At a charge of +2, with one unpaired electron and 86% of the atoms' spin on one N and one O, it has 1 O at 1.36 Å and 2 Hf at 2.17 to 2.22 Å, where O had 2 Hf at 2.06 to 2.10 Å and 1 Y at 2.30 Å (of which 1 Y is now 2.72 Å away), and lies 0.6 Å off the site, and one O atom has moved 1.1 Å towards the defect's site. At a charge of +3, it has 1 O at 1.27 Å and 2 Hf at 2.21 Å, where O had 2 Hf at 2.06 to 2.10 Å and 1 Y at 2.30 Å (of which 1 Y is now 3.08 Å away), and lies 0.8 Å off the site, and one O atom has moved 1.3 Å towards the defect's site.", "At a charge of +3, HSE06 leaves a force of 1.1 eV/Å, net of any in the perfect cell, on an atom, so that state might gain up to some tenths of an eV by relaxing.", "HSE06 often makes so wide a gap too narrow, by a few tenths of an eV or, in the widest, by over 2 eV, so levels may lie further from one edge or both than is given, and one just inside the true gap may be missed.", "The remaining notes are on the crystal's structure and ground state.", "The crystal lies 10 meV per atom above another structure of this formula, one from our own calculations in space group P-1 too but with its atoms arranged differently."], "on_the_method": {"known_error": "Only two deep acceptors' levels were checked, which were 0.06 and 0.13 eV deeper than measured."}}, "run_times": {"this_property": ["Our DFT code, r²SCAN single point (38 atoms, 24 k-points): 10 s on 16 vCPUs (AMD EPYC).", "Our DFT code, HSE06 single point with band energies (38 atoms, 12 k-points, bands at 6 k-points): 7.8 min on 16 vCPUs (AMD EPYC).", "Our DFT code, r²SCAN single point with band energies (38 atoms, 50 k-points, bands at 4 k-points): 20 s on 16 vCPUs (Intel Xeon).", "Our DFT code, r²SCAN DFPT Γ-point phonons, permittivity and Born charges with their ground state (38 atoms, 24 k-points, further k-points of its own for the field's response): 3.6 min on 16 vCPUs (AMD EPYC).", "pydefect, finite-size charge corrections, 23 runs: 2 to 3 s each on 4 vCPUs (AMD EPYC), summing to 56 s.", "Its runs, timed or not, include those on the perfect crystal, and the semilocal search for the defect's structures."]}}